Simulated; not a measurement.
{"material": "amorphous SiO₂/largely crystalline HfO₂ with an oxide layer of 75% Pm and 25% Eu", "family": "dipole layers between amorphous silica and largely crystalline hafnia", "design": {"dopant": "Eu", "codopant": "Pm", "share": 75}, "added_cations_1e14_per_cm2": {"Eu": 1.81, "Pm": 5.44}, "method": "Learned potentials made this structure. NEP89 quenched the two films, and PET-MAD relaxed them, and then, with every mass set to 25 u, melted the middle of the stack at 5000 K, held it at 3200 K for 4.5 ps, cooled it to 1400 K in 9 ps and then to 100 K, and relaxed it. r²SCAN in VASP at 420 eV (PAW, Γ point, dipole correction) then relaxed it for up to 12 steps, towards 0.12 eV/Å. Atoms tagged 0 stayed where the potentials put them, and those tagged 2 moved as one body. A threshold shift is the vacuum step of a blank, which is the same stack with a layer of HfO₂, less this stack's. The learned potential is poor for open 4f shells, so it melted Y in place of Eu, and only the DFT relaxation tells the two apart. There Eu is trivalent, with its 4f electrons held in the core, so their levels are left out of the gap. The learned potential is poor for open 4f shells, so it melted La in place of Pm, and only the DFT relaxation tells the two apart. There Pm is trivalent, with its 4f electrons held in the core, so their levels are left out of the gap. Our DFT code has no PAW file of Eu, Gd or Yb with 4f in the core, so VASP calculated these cells. The undoped ones are our DFT code's.", "check_against_measurements": "This method missed its check: for six elements, differences between mean shifts were 0.32 V off, where 0.25 was allowed and predicting no change gives 0.44. That supports a large change's direction, and not its size. The other quantities are unchecked. No measured shift was compared for Eu. No measured shift was compared for Pm.", "limits": "There is no silicon channel, gate metal or fixed charge, and the layer was put at the interface by hand. The potentials have no explicit long-range electrostatics. PET-MAD's energies favour large dipoles more than r²SCAN's do, so it probably exaggerates differences between layers. The slab's free faces can set its gap. The melt's height is fixed by an assumed volume for each oxide, which the added thickness mostly repeats.", "note": "This is one small glass. Its step scatters from glass to glass by 0.6 to 1.2 V, depending on the layer, so only the mean of many is a prediction. A state's shares are of its weight inside VASP's PAW spheres, and another division would give other shares.", "caution": "Some of these results are doubtful; see the notes after them.", "zero_of_the_shifts": "The blank only adds HfO₂ to HfO₂, which should shift nothing, yet its vacuum step lies 0.26 ± 0.05 V from that of the stack with no layer, for an unknown cause. So the zero of these shifts is unsure by about that much, and those from the blank were mostly more negative than the measured ones.", "threshold_shift_of_all_cells_V": {"mean": -0.5, "standard_error": 0.063, "cells": 128, "mean_from_the_stack_with_no_layer": -0.236}, "r2SCAN": {"vacuum_step_hafnia_less_silica_eV": -1.762, "slab_gap_eV": 3.953, "highest_filled_state_shares": {"O": 0.92, "Si": 0.0, "Hf": 0.07, "Pm": 0.01, "Eu": 0.0}, "lowest_empty_state_shares": {"O": 0.14, "Si": 0.0, "Hf": 0.85, "Pm": 0.01, "Eu": 0.0}, "threshold_shift_V": 1.014, "largest_force_left_eV_per_angstrom": 0.48, "dopants": {"Eu": {"effective_coordination_number": 5.27, "oxygen_bond_angstrom": 2.313, "share_of_its_oxygens_on_Si": 0.6, "share_of_its_oxygens_on_Hf": 0.5}, "Pm": {"effective_coordination_number": 5.22, "oxygen_bond_angstrom": 2.354, "share_of_its_oxygens_on_Si": 0.43, "share_of_its_oxygens_on_Hf": 0.68}}, "Si_O_Si_bridges": 41, "oxygens_on_one_Si": 14, "O_O_bonds": 0}, "structure_from_the_learned_potentials": {"cell_angstrom": [10.5, 10.5, 29.0], "elements": "O Si Si O Si Si O O O O O O O O Si Si O Si O O Si O Si O O O O O O O O O Si Si Si Si O Si O O O O O O O O O Si Si Si O O Si O Si Si Si O O Si O Si O O O O O O O O Si O O O O Hf O Hf Hf O O Hf O O Hf O O O O O O O O O Hf O O O O Hf Hf O Hf Hf Hf O O Hf O Hf O O Hf Hf Hf O Hf O Hf Hf O Hf O O O O O O O O O O O O Hf O O Hf O O Hf Hf O O O Pm O Pm O Pm O Pm O O O O Pm Pm O Eu O O O Eu", "tags": "00111101010010011110101010000111100000111001111110000100010111100000100121211221211121122222111212121221122221222221121211111112212111122221121211111111111111111111", "positions_angstrom": [[3.792, 8.636, 7.589], [7.759, 6.128, 5.856], [9.814, 1.324, 9.455], [8.266, 7.391, 13.981], [0.04, 8.763, 8.955], [0.462, 8.132, 11.908], [2.529, 9.743, 5.66], [3.93, 5.254, 9.759], [0.84, 8.974, 7.463], [9.619, 7.396, 8.881], [9.82, 1.981, 7.992], [0.315, 0.647, 5.972], [0.874, 8.516, 10.351], [5.934, 2.507, 5.566], [5.158, 8.145, 8.33], [8.196, 8.745, 13.051], [10.013, 3.556, 12.366], [3.163, 1.422, 8.955], [7.232, 8.356, 11.745], [5.305, 6.587, 7.948], [2.586, 0.996, 16.195], [7.894, 6.068, 7.467], [3.122, 4.035, 10.466], [7.062, 10.428, 5.52], [6.435, 3.169, 9.477], [6.581, 5.103, 5.408], [7.075, 1.338, 7.718], [5.059, 8.904, 5.283], [7.426, 7.683, 5.447], [5.278, 8.196, 9.92], [1.716, 8.269, 12.944], [5.177, 1.429, 12.573], [7.792, 3.518, 10.298], [0.003, 4.905, 5.995], [1.467, 10.311, 6.745], [2.9, 5.617, 5.789], [6.392, 8.9, 7.588], [5.436, 4.038, 5.873], [7.452, 3.784, 11.858], [4.825, 9.577, 11.934], [0.553, 1.798, 10.404], [0.161, 3.307, 5.842], [8.515, 2.015, 5.669], [4.979, 7.182, 12.552], [10.468, 6.598, 12.15], [6.102, 0.691, 10.237], [8.575, 2.061, 10.229], [0.784, 2.933, 11.569], [6.076, 1.67, 8.923], [7.073, 1.446, 6.099], [10.377, 5.223, 7.594], [4.625, 1.343, 8.297], [3.629, 8.592, 5.953], [8.642, 4.852, 9.693], [6.535, 8.962, 5.949], [9.963, 1.967, 6.372], [4.356, 5.309, 8.213], [1.146, 1.697, 15.774], [9.2, 5.596, 5.274], [4.836, 0.561, 11.269], [2.902, 2.974, 9.237], [5.622, 8.184, 11.507], [9.762, 10.199, 9.249], [1.372, 5.433, 5.321], [4.016, 4.548, 5.202], [2.956, 5.472, 7.415], [5.168, 4.098, 7.489], [2.117, 0.875, 7.818], [1.496, 2.234, 12.863], [3.246, 7.139, 5.381], [9.157, 5.873, 8.447], [1.57, 4.223, 10.952], [4.208, 7.5, 23.798], [7.346, 1.546, 16.825], [0.711, 10.314, 23.753], [5.688, 0.809, 19.828], [4.316, 9.046, 20.211], [0.71, 3.694, 22.263], [4.211, 8.946, 22.276], [9.646, 6.212, 17.859], [5.962, 5.109, 21.781], [3.878, 6.512, 17.253], [5.959, 2.996, 14.71], [9.604, 4.862, 14.636], [4.209, 3.693, 22.265], [3.257, 0.222, 14.966], [3.422, 0.712, 10.433], [5.962, 10.359, 21.791], [0.709, 5.059, 23.738], [7.708, 10.313, 23.752], [7.712, 5.06, 23.738], [2.46, 5.108, 21.782], [7.831, 3.992, 20.068], [2.258, 0.197, 17.6], [2.637, 9.861, 19.416], [7.707, 2.256, 23.794], [9.183, 8.962, 17.996], [7.707, 7.5, 23.797], [9.099, 1.903, 14.581], [5.959, 6.356, 23.368], [5.965, 8.103, 19.201], [4.208, 2.254, 23.796], [0.71, 8.947, 22.278], [2.503, 5.966, 19.92], [8.234, 2.512, 18.449], [2.461, 2.579, 21.981], [9.46, 7.833, 21.986], [7.71, 8.947, 22.277], [9.459, 10.359, 21.796], [5.865, 4.729, 19.39], [5.959, 7.832, 21.985], [2.459, 10.36, 21.794], [9.459, 6.354, 23.368], [9.458, 1.112, 23.377], [2.459, 6.355, 23.368], [0.671, 9.424, 19.909], [9.718, 5.067, 19.586], [0.71, 2.256, 23.793], [9.16, 10.176, 19.628], [5.959, 1.108, 23.375], [5.589, 7.608, 17.221], [0.331, 7.825, 18.102], [3.993, 4.064, 20.125], [5.926, 10.01, 18.465], [0.949, 4.091, 20.208], [4.987, 4.788, 17.371], [4.521, 6.497, 19.476], [9.459, 2.58, 21.983], [4.214, 10.312, 23.75], [3.694, 2.212, 16.612], [4.211, 5.059, 23.738], [0.606, 6.652, 19.9], [7.095, 6.361, 19.003], [3.649, 1.125, 19.665], [0.225, 3.109, 14.364], [9.46, 5.108, 21.781], [5.958, 2.58, 21.982], [7.708, 3.695, 22.264], [2.46, 7.834, 21.986], [2.515, 7.908, 18.472], [5.801, 2.871, 16.677], [2.46, 1.11, 23.376], [7.642, 8.902, 20.205], [0.71, 7.5, 23.797], [3.27, 6.905, 15.444], [3.651, 2.906, 13.787], [7.762, 1.155, 19.958], [7.706, 6.254, 16.675], [2.388, 5.239, 18.09], [0.996, 6.458, 14.628], [3.954, 3.618, 11.74], [2.324, 2.901, 18.677], [9.908, 3.579, 18.327], [7.706, 10.096, 13.818], [0.543, 8.085, 16.176], [5.89, 2.62, 18.838], [9.292, 0.158, 16.042], [3.75, 8.655, 13.964], [1.84, 4.297, 14.662], [8.754, 5.466, 12.719], [9.659, 1.007, 18.2], [7.37, 4.114, 17.304], [9.694, 9.064, 12.411], [7.261, 1.872, 13.332]]}, "structure_after_r2SCAN": {"cell_angstrom": [10.5, 10.5, 29.0], "elements": "O Si Si O Si Si O O O O O O O O Si Si O Si O O Si O Si O O O O O O O O O Si Si Si Si O Si O O O O O O O O O Si Si Si O O Si O Si Si Si O O Si O Si O O O O O O O O Si O O O O Hf O Hf Hf O O Hf O O Hf O O O O O O O O O Hf O O O O Hf Hf O Hf Hf Hf O O Hf O Hf O O Hf Hf Hf O Hf O Hf Hf O Hf O O O O O O O O O O O O Hf O O Hf O O Hf Hf O O O Pm O Pm O Pm O Pm O O O O Pm Pm O Eu O O O Eu", "tags": "00111101010010011110101010000111100000111001111110000100010111100000100121211221211121122222111212121221122221222221121211111112212111122221121211111111111111111111", "positions_angstrom": [[3.792, 8.636, 7.589], [7.759, 6.128, 5.856], [9.783, 1.312, 9.438], [8.277, 7.445, 13.947], [0.02, 8.771, 8.92], [0.495, 8.19, 11.827], [2.529, 9.743, 5.66], [3.912, 5.306, 9.748], [0.84, 8.974, 7.463], [9.604, 7.4, 8.884], [9.82, 1.981, 7.992], [0.315, 0.647, 5.972], [0.9, 8.551, 10.284], [5.934, 2.507, 5.566], [5.158, 8.145, 8.33], [8.237, 8.804, 13.016], [10.003, 3.69, 12.221], [3.156, 1.451, 8.931], [7.28, 8.44, 11.709], [5.305, 6.587, 7.948], [2.567, 1.114, 15.859], [7.894, 6.068, 7.467], [3.089, 4.044, 10.34], [7.062, 10.428, 5.52], [6.435, 3.196, 9.438], [6.581, 5.103, 5.408], [7.075, 1.338, 7.718], [5.059, 8.904, 5.283], [7.426, 7.683, 5.447], [5.316, 8.192, 9.913], [1.746, 8.338, 12.844], [5.12, 1.427, 12.632], [7.774, 3.502, 10.296], [0.003, 4.905, 5.995], [1.467, 10.311, 6.745], [2.9, 5.617, 5.789], [6.392, 8.9, 7.588], [5.436, 4.038, 5.873], [7.412, 3.763, 11.843], [4.828, 9.611, 11.877], [0.532, 1.821, 10.342], [0.161, 3.307, 5.842], [8.515, 2.015, 5.669], [5.077, 7.247, 12.579], [10.513, 6.66, 12.107], [6.082, 0.746, 10.257], [8.548, 2.051, 10.201], [0.752, 3.007, 11.447], [6.072, 1.688, 8.919], [7.073, 1.446, 6.099], [10.377, 5.223, 7.594], [4.625, 1.343, 8.297], [3.629, 8.592, 5.953], [8.631, 4.868, 9.709], [6.535, 8.962, 5.949], [9.963, 1.967, 6.372], [4.356, 5.309, 8.213], [1.137, 1.77, 15.425], [9.2, 5.596, 5.274], [4.812, 0.63, 11.283], [2.866, 3.019, 9.086], [5.66, 8.236, 11.492], [9.727, 10.192, 9.23], [1.372, 5.433, 5.321], [4.016, 4.548, 5.202], [2.956, 5.472, 7.415], [5.168, 4.098, 7.489], [2.117, 0.875, 7.818], [1.448, 2.322, 12.741], [3.246, 7.139, 5.381], [9.157, 5.873, 8.447], [1.548, 4.281, 10.814], [4.249, 7.66, 23.22], [7.177, 1.941, 16.049], [0.752, 10.475, 23.175], [5.753, 0.933, 19.273], [4.405, 9.253, 19.654], [0.751, 3.855, 21.685], [4.252, 9.106, 21.698], [9.837, 6.379, 17.262], [6.003, 5.27, 21.204], [3.907, 6.674, 16.825], [5.667, 3.502, 14.349], [9.514, 5.003, 14.483], [4.25, 3.854, 21.687], [3.268, 0.322, 14.669], [3.403, 0.79, 10.433], [6.003, 10.52, 21.214], [0.75, 5.22, 23.16], [7.749, 10.474, 23.174], [7.753, 5.221, 23.16], [2.501, 5.269, 21.204], [7.888, 4.135, 19.508], [2.203, 0.324, 17.231], [2.679, 10.062, 18.992], [7.748, 2.416, 23.216], [9.195, 9.076, 17.501], [7.748, 7.661, 23.219], [9.267, 1.903, 14.309], [6.0, 6.516, 22.79], [6.048, 8.273, 18.612], [4.249, 2.414, 23.218], [0.751, 9.108, 21.7], [2.556, 6.299, 19.444], [8.166, 2.659, 17.77], [2.502, 2.74, 21.403], [9.501, 7.994, 21.408], [7.751, 9.108, 21.699], [9.5, 10.52, 21.218], [6.009, 4.944, 18.836], [6.0, 7.993, 21.407], [2.5, 10.521, 21.216], [9.5, 6.515, 22.79], [9.499, 1.273, 22.799], [2.5, 6.516, 22.79], [0.676, 9.588, 19.385], [9.765, 5.167, 18.987], [0.751, 2.417, 23.215], [9.167, 10.374, 19.047], [6.0, 1.269, 22.797], [5.668, 7.66, 16.658], [0.386, 8.026, 17.642], [4.113, 4.261, 19.624], [5.975, 10.166, 17.863], [0.893, 4.09, 19.624], [4.778, 4.89, 17.014], [4.609, 6.726, 18.958], [9.5, 2.741, 21.405], [4.255, 10.472, 23.172], [3.616, 2.372, 16.234], [4.252, 5.22, 23.16], [0.624, 6.795, 19.414], [7.231, 6.585, 18.521], [3.723, 1.303, 19.171], [0.186, 3.258, 14.204], [9.502, 5.269, 21.203], [5.999, 2.741, 21.404], [7.749, 3.856, 21.686], [2.501, 7.995, 21.408], [2.554, 8.104, 18.051], [5.618, 3.162, 16.253], [2.501, 1.271, 22.798], [7.659, 9.13, 19.655], [0.751, 7.661, 23.219], [3.109, 7.055, 15.111], [3.544, 2.964, 13.558], [7.79, 1.342, 19.356], [7.887, 6.43, 16.155], [2.375, 5.495, 17.691], [0.945, 6.564, 14.404], [3.943, 3.492, 11.534], [2.62, 3.198, 18.311], [9.767, 3.779, 17.621], [7.838, 10.113, 13.875], [0.557, 8.484, 15.723], [5.906, 2.757, 18.335], [9.728, 0.06, 15.528], [3.701, 8.761, 13.784], [1.824, 4.459, 14.435], [8.658, 5.553, 12.501], [9.54, 1.129, 17.522], [7.169, 4.435, 16.941], [9.736, 9.109, 12.377], [7.173, 1.963, 13.574]]}, "notes_on_the_results": {"known_limit": "Where our DFT code holds a lanthanide's 4f shell in the core, it uses pslibrary's PAW files with an added f projector. That projector was set by agreement with VASP, so a repeat in VASP isn't wholly independent. "}, "run_times": ["melt and quench of 2 cells with the learned potential PET-MAD, 64 runs (164 atoms): 1,916 to 7,999 s each on 4 vCPUs (AMD EPYC, Intel Xeon).", "r²SCAN relaxation in VASP, 128 runs (164 atoms): 861 to 7,116 s each on 16 vCPUs (AMD EPYC, Intel Xeon).", "HSE06 single point in VASP, 4 runs (164 atoms): 1,146 to 2,007 s each on 16 vCPUs (AMD EPYC)."]}